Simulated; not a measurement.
{"formula": "TaC10N2H10Cl4", "space_group": "C2/m", "property": "band gap", "method": {"name": "HSE06, without phonons or spin–orbit coupling", "program": "dft", "known_error": "In our one test on a magnet of a 4d or 5d metal HSE06's gap was about 2 eV wider than the measured one, and in 44 magnetic insulators of 3d metals it missed by 0.7 eV on average."}, "notes": ["Whether the gap is direct is judged in the zone of the magnetic cell, which is twice as large as the crystal's primitive cell and folds its bands.", "Spin–orbit coupling, which is left out, may change this gap.", "An atomic sphere holds only a third to three quarters of a 4d or 5d ion's spin.", "The remaining notes are on the crystal's structure and ground state.", "The magnetic orders were compared without spin–orbit coupling, which is strong on Ta, and can change which is lowest.", "r²SCAN+rVV10 can choose the wrong magnetic order, or give one to a crystal that really has none."], "values": {"band_gap_eV": 1.41, "gap_type": "indirect", "least_direct_gap_eV": 1.5, "band_gap_with_spin_orbit_eV": null, "sizes_of_the_largest_moments_within_atomic_spheres_μB": {"Ta": 0.41}}, "structure": {"cell": {"a": 14.244, "b": 7.068, "c": 7.182, "beta": 116.14}, "sites": [["N", "4i", 0.1471, 0, 0.2876], ["H", "4i", 0.0705, 0, 0.4749], ["H", "4i", 0.2308, 0, 0.8036], ["H", "4i", 0.2399, 0, 0.1318], ["H", "4i", 0.405, 0, 0.7954], ["H", "4i", 0.4071, 0, 0.4477], ["Ta", "2a", 0, 0, 0], ["C", "4i", 0.1464, 0, 0.4752], ["C", "4i", 0.2368, 0, 0.6587], ["C", "4i", 0.2412, 0, 0.2833], ["C", "4i", 0.333, 0, 0.6535], ["C", "4i", 0.3344, 0, 0.4614], ["Cl", "8j", 0.0702, 0.2336, 0.8596]], "relaxed_in": "r²SCAN+rVV10", "starting_structure": "a measured one from the Crystallography Open Database"}, "ground_state": {"method": "r²SCAN+rVV10", "program": "dft", "energy_above_hull_meV_per_atom": 176, "band_gap_eV": 0.59, "band_gap_with_spin_orbit_eV": 0.58, "magnetic_order": "antiferromagnetic"}, "notes_on_the_results": {"notes": ["HSE06 with spin–orbit coupling isn't set up here for magnets. The change that the coupling makes in r²SCAN+rVV10 would leave a gap of 1.39 eV, but what it does to this partly filled shell there needn't hold in HSE06."]}, "run_times": {"this_property": ["HSE06 single point with band energies (54 atoms, 12 k-points, bands at 4 k-points, spin-polarised): 48 s on 32 vCPUs (AMD EPYC)."]}}